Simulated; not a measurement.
{"formula": "ErFeC2", "space_group": "Amm2", "property": "magnetic ground state among collinear orders", "method": {"name": "r²SCAN", "program": "our DFT code", "known_error": "On metals of V to Ni other than oxides and halides in our tests, it told rightly whether a magnet has a net moment or is an antiferromagnet in 82 of 96, made strong magnets' net moments 14% too large on average, and gave moments to 13 of 22 that have no magnetic order. Its competing phases and elements may have used one too. Put on one zero, their energies agreed within 0.13 meV per atom in nine of ten, but about one magnetic run in fifty ended in another state."}, "notes": ["The moments are spins alone, and a site's is that within a sphere whose radius is about 0.4 of its atom's shortest bond.", "Er is calculated as trivalent, with its 4f electrons held in the core, so their moment and levels are left out. Its PAW file is pslibrary's, regenerated with an added f projector that was set by agreement with VASP.", "r²SCAN puts the magnetic metals Cr, Fe and Co too low in energy beside many of their compounds, so one that has been made can seem unstable, most of all where that element is among its competing phases.", "r²SCAN can give a metal moments that are too large, or that the real one lacks, and can choose the wrong order."], "caution": "Some of these results are doubtful; see the notes after them.", "values": {"magnetic_order_without_4f_moments": "antiferromagnetic", "kind_of_order_is_decided_in_this_method": true, "net_moment_without_4f_moments_μB_per_formula_unit": 0.0, "site_moments_without_4f_moments_μB": {"Fe": [1.63, -1.63]}, "list_of_orders": [{"order": "parallel spins", "energy_meV_per_magnetic_atom": 0}, {"order": "the ground state's order (spins opposed in all of the Fe–Fe pairs at 3.54 Å, all at 3.73 Å and none at 4.52 Å)", "energy_meV_per_magnetic_atom": 8.7}, {"order": "spins opposed in none of the Fe–Fe pairs at 3.54 Å, all at 3.73 Å and none at 4.52 Å", "energy_meV_per_magnetic_atom": 19.9}, {"order": "spins opposed in none of the Fe–Fe pairs at 3.54 Å, half at 3.73 Å and none at 4.52 Å", "energy_meV_per_magnetic_atom": 20}]}, "structure": {"cell": {"a": 3.594, "b": 4.503, "c": 5.906}, "sites": [["Er", "2a", 0, 0, 0], ["Fe", "2b", 0.5, 0, 0.4082], ["C", "4e", 0.5, 0.1576, 0.7143]], "relaxed_in": "r²SCAN", "starting_structure": "a calculated one from the Materials Project"}, "ground_state": {"method": "r²SCAN", "program": "our DFT code", "energy_above_hull_meV_per_atom": 29}, "notes_on_the_results": {"notes": ["By their coarse meshes of k-points, the list's energies can be several meV off.", "Spins are opposed in all of the Fe–Fe pairs at 3.59 Å and in all at 3.71 Å. The spins form alternating (102) layers, 2.3 Å apart.", "This is the lowest state found from 15 collinear starts. The list's distances and energies, per Fe, are from rougher runs with fewer k-points, on the structure relaxed from parallel spins. With the two compared states relaxed and with the full k-points, this state lies 5.7 meV per Fe below parallel spins. The list leaves out further states, from +20 up.", "This order ends lower than in the list, after a relaxation that strains the crystal by up to 1.6%."]}}